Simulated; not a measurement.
{"formula": "CoNi3", "space_group": "R-3m", "property": "magnetic moments under pressure", "method": {"name": "r²SCAN, from cells of slightly less and more volume with the shape and atoms relaxed, at 0 K", "program": "dft", "known_error": "In our tests of r²SCAN on three strongly magnetic metals, the net moment's fall with pressure was within 12% of the measured one in two of them, but three times too small in YFe₂, and in 29 crystals whose d ln m/d ln V was 1 or more, another meta-GGA found no magnetic order in half, and typically differed by a factor of two in the rest."}, "notes": ["The remaining notes are on the crystal's structure and ground state.", "r²SCAN puts the magnetic metals Cr, Fe and Co too low in energy beside many of their compounds, so one that has been made can seem unstable, most of all where that element is among its competing phases.", "r²SCAN can give a metal moments that are too large, or that the real one lacks, and can choose the wrong order."], "structure": {"cell": {"a": 2.454, "c": 24.272}, "sites": [["Co", "3a", 0, 0, 0], ["Ni", "3b", 0, 0, 0.5], ["Ni", "6c", 0, 0, 0.2502]], "relaxed_in": "r²SCAN", "starting_structure": "a calculated one from the Alexandria database"}, "values": {"log_moment_slope_with_log_volume": 0.67, "hydrostatic_bulk_modulus_GPa": 220}, "ground_state": {"method": "r²SCAN", "program": "dft", "energy_above_hull_meV_per_atom": 16, "magnetic_order": "ferromagnetic"}, "notes_on_the_results": {"notes": ["With 2% less and more volume (steps of 0.02 in ln V), and the shape and atoms relaxed, in the same magnetic order, the pressure changes by +4.63 and −4.17 GPa, which is a bulk modulus of 220 GPa. Each 1% of volume changes a by 0.32% and c by 0.35%.", "The integral of the spin density's size, which is 1.19 μB per atom, changes by −1.27% when squeezed and by +1.42% when stretched, so d ln m/d ln V is 0.67. The net moment changes by −0.041 and +0.049 μB per formula unit."]}, "run_times": {"this_property": ["r²SCAN relaxation in a fixed cell, 5 runs (4 atoms, 5,488 k-points, spin-polarised): from 12 s (1 step) to 18 s (3 steps) on 16 vCPUs (AMD EPYC), summing to 78 s."]}}